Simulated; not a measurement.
{"formula": "Y3BiO3", "space_group": "C2/m", "property": "surface energy and band edges", "of": {"face": "(0 0 1)", "termination": "Y, with O at 0.34 Å beneath it as cut"}, "method": {"name": "r²SCAN on a slab, with HSE06 for the band edges that are marked so", "program": "dft", "known_error": "In our tests on ten faces, ionisation energies were on average 0.4 eV off in HSE06 and 0.8 in r²SCAN, and up to 1.1 and 1.7 too low (MgO), and seven faces' affinities 0.3 and 0.4 eV off on average, and up to 0.9 and 1.2; the surface energy is untested."}, "notes": ["The band edges are the crystal's own, and leave out the face's states in the gap.", "The cut breaks 15.7 Y–Bi (3.44 Å) and 7.8 Y–O (2.26 Å) bonds per nm², for the two new faces together.", "The slab is bare and stoichiometric. A learned potential (PET-OMat) chose its cut and starting positions, from which r²SCAN relaxed it, with its middle held. A reconstruction may have been missed."], "caution": "The crystal's structure or ground state is in some doubt; see the notes after the results.", "structure": {"cell": {"a": 13.114, "b": 3.897, "c": 11.737, "beta": 118.43}, "sites": [["Y", "4i", 0.1221, 0, 0.4403], ["Y", "4i", 0.1291, 0, 0.9038], ["Y", "4i", 0.3459, 0, 0.795], ["Bi", "4i", 0.3815, 0, 0.3197], ["O", "4i", 0.0623, 0, 0.1911], ["O", "4i", 0.3108, 0, 0.5922], ["O", "4i", 0.3374, 0, 0.9857]], "relaxed_in": "r²SCAN", "starting_structure": "a guess, made by putting other elements into another crystal's structure, and relaxing or resizing it with learned potentials", "slab": {"atoms": 42, "thickness_A": 31.0, "surface_cell": {"a": 3.9, "b": 6.84, "gamma": 106.6}}}, "values": {"surface_energy_J_per_m2": 1.02, "ionisation_energy_eV": 2.09, "electron_affinity_eV": 1.61, "ionisation_energy_hse06_eV": 2.15, "electron_affinity_hse06_eV": 1.44, "gap_at_face_eV": 0.25, "filled_surface_states_above_valence_top_eV": 0.23, "tensile_surface_stress_averaged_over_directions_N_per_m": -0.2, "outer_atoms_move_out_from_slab_middle_A": {"Y": -0.38}}, "ground_state": {"method": "r²SCAN", "program": "dft", "energy_above_hull_meV_per_atom": 36, "magnetic_order": "none"}, "notes_on_the_results": {"notes": ["The values leave out spin–orbit coupling, which takes the crystal's gap from 0.48 to 0.47 eV, and can move both band edges.", "The remaining notes are on the crystal's structure and ground state.", "In r²SCAN, a gap as narrow as this crystal's is often half the real one, or less."]}, "run_times": {"this_property": ["The learned potential PET-OMat, first guess at the structure, which DFT may not use (14 atoms): 9 s on 4 vCPUs (Intel Xeon).", "The learned potential PET-OMat, screening and relaxations of candidate slabs, 3 runs (at most 128 atoms): from 53 s (1 face) to 5.6 min (17 faces) on 16 vCPUs, summing to 7.7 min.", "r²SCAN relaxation in a fixed cell, 7 runs (cell with vacuum): from 28 s (28 atoms, 36 k-points, 7 steps) to 1.9 min (56 atoms, 20 k-points, 7 steps) on 16 vCPUs (AMD EPYC), summing to 6.7 min.", "r²SCAN single point, 8 runs: from 21 s (28 atoms, 64 k-points, cell with vacuum) to 93 s (14 atoms, 966 k-points) on 16 vCPUs (AMD EPYC), summing to 6.9 min.", "r²SCAN single point, 2 runs (28 atoms, cell with vacuum): 29 s (15 k-points) and 33 s (12 k-points) on 4 vCPUs (AMD EPYC).", "HSE06 single point with band energies, 2 runs (14 atoms, 81 k-points): 35 s (bands at 3 k-points) and 37 s (bands at 1 k-point) on 16 vCPUs (AMD EPYC).", "r²SCAN single point with band energies, 2 runs (14 atoms, bands at 1 k-point): 14 s (81 k-points) and 17 s (100 k-points) on 4 vCPUs (AMD EPYC).", "r²SCAN single point with band energies (42 atoms, 64 k-points, bands at 32 k-points, cell with vacuum): 60 s on 16 vCPUs (AMD EPYC).", "HSE06 single point, 2 runs (28 atoms, cell with vacuum): 14 min (15 k-points) and 38 min (12 k-points) on 16 vCPUs (AMD EPYC).", "Together these used 20 vCPU-hours.", "These runs were for 3 cuts of its faces together."]}}